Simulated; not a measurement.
{"formula": "VF4", "space_group": "P2_1/c", "property": "one free layer's structure and bands, and the energy to peel it off the crystal", "method": {"name": "r²SCAN+U+rVV10 (U = 1 eV on V), with HSE06 for the gap that is marked so", "program": "dft", "known_error": "Layers with moments or a Hubbard U are all but untested against measurement, and in our tests of r²SCAN+rVV10 on others its exfoliation energies lay within the wide scatter of measurements for three crystals and 35% under the one measurement for a fourth, the gaps of 11 monolayers were on average a fifth narrower than tunnelling spectra give on a substrate (which itself narrows them), and the ionisation energies of three dichalcogenides were within 0.15 eV of the usual values on a substrate, so that with the narrow gaps their affinities came out 0.4 to 0.6 eV too large, while wide-gap BN's ionisation energy was 1.5 eV too small. Those tests were all without HSE06."}, "notes": ["X lies along the layer's a, and Y along its b.", "Here k is in the reciprocal vectors of the layer's cell.", "The layer's gap and levels depend on the Hubbard U, and on the program: in our tests on three such layers, two programs' gaps differed by 0.03 to 0.5 eV.", "The layer's values leave out spin–orbit coupling.", "The free layer keeps the order of spins that it has within the crystal, and no other was tried.", "The shortest contact between the crystal's layers is F–F.", "The layer was relaxed with about 14 Å of vacuum between its images, keeping its symmetry, and wasn't tested for distortions or unstable vibrations. Its cell is converged to about 0.3% by its stress, with any steps made between relaxations in fixed cells.", "The space group and the ground state are the bulk crystal's, as are the sizes of the errors in the later notes, though their warnings about the method hold for the layer too.", "The remaining notes are on the crystal's structure and ground state.", "In our tests on five chlorides and bromides, the gap in r²SCAN with a U was up to 1.5 eV too narrow. We have tested no fluoride, whose gap may be several eV too narrow.", "r²SCAN+U+rVV10 can choose the wrong magnetic order, or give one to a crystal that really has none.", "A U can give moments to a compound with one d electron that really has none, as it does the metal SrVO₃, and VO₂, whose ions really pair."], "caution": "Some of these results are doubtful; see the notes after them.", "values": {"exfoliation_energy_meV_per_Å2": 16.1, "exfoliation_energy_meV_per_atom": 42, "layer_band_gap_eV": 2.2, "layer_gap_is_direct": null, "layer_least_direct_gap_eV": 2.23, "layer_least_direct_gap_at": "a point near k = (0.33, 0.42)", "layer_band_gap_hse06_eV": 4.11, "layer_ionisation_energy_eV": 8.99, "layer_electron_affinity_eV": 6.79, "layer_magnetic_order": "antiferromagnetic", "layer_thickness_between_outermost_nuclei_Å": 3.2, "layer_strain_when_freed_percent": {"least": -0.3, "greatest": 0.0}, "layer_spacing_in_the_crystal_Å": 4.59, "shortest_contact_between_layers_Å": 2.86}, "structure": {"free_layer": {"layer_group_in_its_standard_setting": "p2_1/b11", "cell": {"a": 4.914, "b": 5.331, "gamma": 90.0}, "columns": ["element", "x", "y", "height_Å", "moment_within_its_sphere_μB"], "atoms": [["V", 0.0, 0.0, 0.0, 0.75], ["V", 0.5, 0.5, 0.0, -0.75], ["F", 0.6286, 0.4727, -1.599, 0.05], ["F", 0.8714, 0.9727, -1.599, -0.05], ["F", 0.1881, 0.3027, -0.51, 0.0], ["F", 0.3119, 0.8027, -0.51, 0.0], ["F", 0.6881, 0.1973, 0.51, 0.0], ["F", 0.8119, 0.6973, 0.51, 0.0], ["F", 0.1286, 0.0273, 1.599, -0.05], ["F", 0.3714, 0.5273, 1.599, 0.05]], "relaxed_in": "r²SCAN+U+rVV10 (U = 1 eV on V)"}, "bulk_crystal": {"cell": {"a": 5.205, "b": 4.931, "c": 5.333, "beta": 118.09}, "sites": [["V", "2a", 0, 0, 0], ["F", "4e", 0.1056, 0.1878, 0.3516], ["F", "4e", 0.3503, 0.6253, 0.6355]], "relaxed_in": "r²SCAN+U+rVV10 (U = 1 eV on V)", "starting_structure": "a measured one from the Crystallography Open Database"}}, "ground_state": {"method": "r²SCAN+U+rVV10", "program": "dft", "energy_above_hull_meV_per_atom": 0, "magnetic_order": "antiferromagnetic"}, "notes_on_the_results": {"notes": ["The layer's gap comes out indirect, with its valence top at Y and its conduction bottom at Γ, but by under 0.1 eV, too little for the method to settle.", "In HSE06, by the DFT code, at the same positions and without spin–orbit coupling, the layer's gap is 4.11 eV. The crystal's gap in HSE06 is 4.03 eV.", "Its electrons with a Hubbard U keep the orbitals that they fill in the crystal."]}, "run_times": {"this_property": ["r²SCAN+U+rVV10 single point, 8 runs (10 atoms, spin-polarised): from 9 s to 16 s (both of those: 150 k-points) on 16 vCPUs, summing to 1.7 min.", "r²SCAN+U+rVV10 relaxation in a fixed cell, 5 runs (10 atoms, 25 k-points, spin-polarised, cell with vacuum): from 39 s (3 steps) to 2.3 min (5 steps) on 16 vCPUs (AMD EPYC), summing to 5.6 min.", "r²SCAN+U+rVV10 single point with band energies, 2 runs (10 atoms, 25 k-points, spin-polarised, cell with vacuum): 25 s (bands at 76 k-points) and 56 s (bands at 69 k-points) on 16 vCPUs.", "HSE06 single point with band energies, 2 runs (10 atoms, spin-polarised): 2.2 min (64 k-points, bands at 3 k-points) and 2.7 min (18 k-points, bands at 5 k-points, cell with vacuum) on 16 vCPUs (AMD EPYC).", "Together these used 3.6 vCPU-hours."]}}